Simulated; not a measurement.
{"formula": "Pd3Pb", "space_group": "Pm-3m", "property": "relaxed structure and ground state", "method": {"name": "LDA", "program": "dft", "in_general": "The crystal is relaxed with density functional theory in a plane-wave PAW code, using LDA, the local density approximation, with spin. DFT starts from a learned potential's guess (PET-MAD or PET-OMat) where that lies near the starting structure, and from the starting structure too where the guess goes far. A few collinear magnetic orders are tried wherever a moment survives, and the relaxation keeps the starting symmetry unless such an order lowers it. All this is at 0 K, for perfectly ordered crystals, without zero-point energy, spin–orbit coupling, a Hubbard U or long-range dispersion forces.", "caveats": ["Its PAW files were made for PBE, and in tests two programs' LDA formation energies typically differed by 0.01 eV per atom, and by 0.02 in oxides."]}, "values": {"volume_Å3_per_atom": 15.99, "density_g_per_cm3": 13.67, "formation_energy_eV_per_atom": -0.307, "band_gap_eV": 0.0, "magnetic_order": "none"}, "structure": {"cell": {"a": 3.999}, "sites": [["Pd", "3c", 0, 0.5, 0.5], ["Pb", "1a", 0, 0, 0]], "relaxed_in": "LDA", "starting_structure": "a measured one from the Crystallography Open Database", "before_relaxation": {"space_group": "Pm-3m", "cell": {"a": 4.014}, "sites": [["Pd", "3c", 0, 0.5, 0.5], ["Pb", "1a", 0, 0, 0]]}}, "measured": ["Measured at an unlisted temperature: a = 4.014 Å (Zeitschrift für Metallkunde 37, 137, 1946; COD 1538795). Cells that old were often given in kX units, and so may be 0.2% too short. The relaxed volume is 1.1% smaller."], "notes_on_the_results": {"notes": ["Relaxed Pd₃Pb: space group Pm-3m, 4 atoms in the primitive cell, 15.99 Å³ per atom, 13.67 g/cm³", "Neighbours: Pd has 8 Pd at 2.83 Å and 4 Pb at 2.83 Å [cuboctahedron]. Pb has 12 Pd at 2.83 Å [cuboctahedron]. The shortest Pb–Pb distance is 4.00 Å.", "Formation energy: −0.307 eV per atom, from fcc Pd (space group Fm-3m) and fcc Pb (space group Fm-3m).", "Magnetism: no moments. No lower state came from starting with parallel spins.", "Band gap (LDA): none, as the valence and conduction bands overlap, by at least 0.42 eV. The density of states at the Fermi level, averaged over about 0.1 eV, is 0.20 per eV per atom."]}, "run_times": {"this_calculation": ["LDA single point, 4 runs (4 atoms): from 2 s (128 k-points, spin-polarised) to 5 s (500 k-points, spin-polarised, light settings) on 4 vCPUs (AMD EPYC), summing to 16 s.", "LDA relaxation, 2 runs (4 atoms): 3 s (9×9×9 k-mesh, 5 steps) and 7 s (3,456 k-points, 4 steps) on 4 vCPUs (AMD EPYC).", "LDA single point with band energies, 4 runs (4 atoms, 686 k-points): from 3 s (bands at 15 k-points) to 7 s (bands at 386 k-points) on 4 vCPUs (AMD EPYC), summing to 18 s.", "Together these used 2.9 vCPU-minutes."]}}